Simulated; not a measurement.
{"formula": "MgZnGeO4", "space_group": "P4_122", "property": "lattice thermal conductivity", "of": {"temperature_K": 300}, "method": {"name": "the phonons' Boltzmann equation with three-phonon, four-phonon and isotope scattering, and wave-like tunnelling between branches, on forces from r²SCAN", "program": "The DFT code, phono3py 4.13 and FourPhonon 1.3, with our own scripts for the force constants", "known_error": "In our test of r²SCAN near 300 K on 44 crystals that are bonded in three dimensions, it lay typically 13% above single crystals' measured values and 50% above polycrystals', and one in ten was off by a factor of 2."}, "notes": ["The conductivity is a mean over directions, for the perfect lattice as it is at 0 K, whether or not that survives to this temperature.", "The force constants were fitted to the forces in 50 randomly displaced supercells, with Born charges found by perturbation theory with r²SCAN.", "The strongest bonds set the cubic forces' share, which says little of a loosely held atom.", "The carriers' medians are weighted by the heat that each mode carries, and that of the free path needn't be the product of the other two. These medians follow whichever modes still carry the heat, so more scattering can raise them.", "Branches are counted from the lowest at each wavevector.", "The phonons' mesh has 245 wavevectors, and a listed mode's share of the heat is that of all its equivalent wavevectors together. The modes nearest Γ also stand for the longer waves that the mesh misses, so their shares, and those of the lowest frequencies, depend on the mesh.", "Tunnelling between branches is in the conductivity, and is left out of the shares of the heat and of the medians.", "The crystal is taken as perfectly ordered, and any mixing of its elements on one kind of site, as in a solid solution, would usually lower the conductivity, and greatly if their masses differ widely.", "An element's sites are numbered in the order in which the structure lists them.", "Wavevectors q are in the reciprocal axes of the conventional cell.", "The remaining notes are on the crystal's structure and ground state.", "The gap in r²SCAN is typically 20 to 30% too narrow, by our tests."], "structure": {"cell": {"a": 5.895, "c": 8.255}, "sites": [["Mg", "4a", 0, 0.2494, 0], ["Zn", "4c", 0.249, 0.249, 0.375], ["Ge", "4b", 0.5, 0.246, 0], ["O", "8d", 0.0327, 0.2676, 0.7504], ["O", "8d", 0.2679, 0.4812, 0.9809]], "relaxed_in": "r²SCAN", "starting_structure": "a calculated one from the Open Quantum Materials Database"}, "values": {"conductivity_W_per_m_K": 17, "conductivity_by_axis_W_per_m_K": {"a": 17, "b": 17, "c": 18}, "isotopically_pure_conductivity_W_per_m_K": 18, "conductivity_in_100_nm_grains_W_per_m_K": 8.0, "conductivity_by_axis_within_one_100_nm_grain_W_per_m_K": {"a": 7.7, "b": 7.7, "c": 8.6}, "frequency_below_which_heat_is_carried_in_100_nm_grains_cm-1": {"50%": 97, "90%": 233}, "percent_of_heat_by_the_lowest_three_branches_in_100_nm_grains": 70, "lattice_thermal_diffusivity_mm2_per_s": 5.9, "isochoric_heat_capacity_MJ_per_m3_K": 2.94, "heat_carriers": {"median_free_path_nm": 120, "median_speed_km_per_s": 4.0, "median_lifetime_ps": 26, "percent_of_heat_capacity_that_carries_half_the_heat": 0.52}, "frequency_below_which_heat_is_carried_cm-1": {"50%": 74, "90%": 131}, "percent_of_heat_by_frequency_cm-1": {"0 to 50": 23, "50 to 75": 28, "75 to 100": 22, "100 to 125": 14, "125 to 150": 5, "150 to 175": 1, "175 to 200": 1, "200 to 225": 1, "225 to 250": 2, "over 250": 3}, "percent_of_heat_by_branch": {"1": 25, "2": 34, "3": 26, "4": 3, "5": 3, "6": 0, "7 to 84": 8}, "modes_that_carry_the_most_heat": [{"branch": 3, "at": "q = (1/7, 0, 0)", "equivalent_wavevectors": 4, "frequency_cm-1": 62, "speed_km_per_s": 7.4, "lifetime_ps": 52, "percent_of_heat": 7.3}, {"branch": 2, "at": "q = (1/7, 0, 0)", "equivalent_wavevectors": 4, "frequency_cm-1": 38, "speed_km_per_s": 4.6, "lifetime_ps": 120, "percent_of_heat": 6.4}, {"branch": 3, "at": "q = (1/7, 0, 1/5)", "equivalent_wavevectors": 8, "frequency_cm-1": 88, "speed_km_per_s": 7.2, "lifetime_ps": 27, "percent_of_heat": 6.3}, {"branch": 2, "at": "q = (1/7, 0, 1/5)", "equivalent_wavevectors": 8, "frequency_cm-1": 46, "speed_km_per_s": 4.0, "lifetime_ps": 55, "percent_of_heat": 3.9}, {"branch": 2, "at": "q = (0, 0, 1/5)", "equivalent_wavevectors": 2, "frequency_cm-1": 38, "speed_km_per_s": 4.6, "lifetime_ps": 120, "percent_of_heat": 3.1}, {"branch": 2, "at": "q = (1/7, 1/7, 1/5)", "equivalent_wavevectors": 8, "frequency_cm-1": 63, "speed_km_per_s": 4.3, "lifetime_ps": 41, "percent_of_heat": 3.0}, {"branch": 3, "at": "q = (1/7, 1/7, 1/5)", "equivalent_wavevectors": 8, "frequency_cm-1": 103, "speed_km_per_s": 6.5, "lifetime_ps": 18, "percent_of_heat": 3.0}, {"branch": 2, "at": "q = (1/7, 1/7, 0)", "equivalent_wavevectors": 4, "frequency_cm-1": 52, "speed_km_per_s": 4.3, "lifetime_ps": 68, "percent_of_heat": 2.8}], "heat_capacity_weighted_anharmonic_linewidth_percent_of_frequency": 1.2, "cubic_forces_at_classical_thermal_displacements_percent_of_harmonic": 14, "four_phonon_percent_of_heat_carrying_phonons_scattering": 3, "tunnelling_percent_of_conductivity": 3}, "ground_state": {"method": "r²SCAN", "program": "dft", "energy_above_hull_meV_per_atom": 0, "magnetic_order": "none"}, "notes_on_the_results": {"notes": ["The conductivity would be 3% higher without four-phonon scattering, and unchanged in the relaxation-time approximation.", "Our own correction for the longest sound waves, which phono3py's mesh samples poorly, gives 19% of the conductivity.", "The grains' walls are taken to scatter every phonon. The conductivity in grains includes 0.60 W/(m K) of tunnelling, which was calculated again with the walls' scattering added to the modes' widths. The values by axis within one grain include tunnelling.", "Tunnelling isn't calculated again for the mean values without four-phonon scattering and with one isotope of each element, but is held at 0.59 W/(m K).", "By the fitted force constants, the lowest optical mode at Γ is 131 cm⁻¹, moving the atoms mostly perpendicular to c, with 60% of its kinetic energy on Zn, 28% on Ge and 11% on O; and the lowest mode of the waves that double the cell, at Z, is 86 cm⁻¹, moving the atoms mostly perpendicular to c, with 36% of its kinetic energy on Zn, 33% on Ge and 23% on O (12% on O1 and 11% on O2). A mode can be low because its atoms are heavy, so these shares needn't show which atom is held most loosely.", "A separate calculation of its harmonic spectrum, by frozen waves, found no imaginary mode at its own wavevectors."]}, "run_times": {"this_property": ["Drawing of randomly displaced supercells: 3 s on 4 vCPUs (AMD EPYC).", "r²SCAN single point, 54 runs: from 7 s (84 atoms, 4 k-points) to 30 s (140 atoms, 6 k-points) on 16 vCPUs (AMD EPYC), summing to 13 min.", "r²SCAN DFPT permittivity and Born charges with their ground state (28 atoms, 36 k-points, further k-points of its own for the field's response): 20 s on 16 vCPUs (AMD EPYC).", "phono3py and FourPhonon, phonon Boltzmann transport with three-phonon scattering and randomly sampled four-phonon processes, after a fit of force constants to given forces (28 atoms, 245 three-phonon q-points): 6.6 min on 16 vCPUs (AMD EPYC).", "Together these used 5.4 vCPU-hours."]}}